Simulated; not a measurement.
{"formula": "VCr8", "space_group": "I4/mmm", "property": "magnetic ground state among collinear orders", "method": {"name": "r²SCAN", "program": "dft", "known_error": "On metals of V to Ni other than oxides and halides in our tests, it told rightly whether a magnet has a net moment or is an antiferromagnet in 82 of 96, made strong magnets' net moments 14% too large on average, and gave moments to 13 of 22 that have no magnetic order. Its competing phases and elements may have used any of our builds. Put on one zero, their energies agreed within 0.13 meV per atom in nine of ten, but about one magnetic run in fifty ended in another state."}, "notes": ["The moments are spins alone, and a site's is that within a sphere whose radius is about 0.4 of its atom's shortest bond.", "A label such as Cr1 counts that element's sites, in the structure's order.", "r²SCAN puts the magnetic metals Cr, Fe and Co too low in energy beside many of their compounds, so one that has been made can seem unstable, most of all where that element is among its competing phases.", "Plain r²SCAN's moments in the antiferromagnetic metals that we tested were about right where the measured ones are large, but 1 to 2 μB too high where those are about 2 μB or less. Plain r²SCAN also gives moments, small or large, to many metals that have no magnetic order."], "caution": "Some of these results are doubtful; see the notes after them.", "structure": {"cell": {"a": 8.895, "c": 2.945}, "sites": [["V", "2a", 0, 0, 0], ["Cr", "8h", 0.3325, 0.3325, 0], ["Cr", "8i", 0.3339, 0, 0]], "relaxed_in": "r²SCAN", "starting_structure": "a calculated one from the Alexandria database"}, "values": {"magnetic_order": "antiferromagnetic", "kind_of_order_is_decided_in_this_method": true, "net_moment_μB_per_formula_unit": 0.0, "site_moments_μB": {"V": [1.56, -1.56], "Cr1": [2.34, -2.34], "Cr2": [2.47, -2.47]}, "list_of_orders": [{"order": "the ground state's order (spins opposed in all of the Cr1–Cr1 pairs at 2.55 Å and all of the Cr1–Cr2 pairs at 2.57 Å)", "energy_meV_per_magnetic_atom": -315}, {"order": "spins opposed in all of the Cr1–Cr1 pairs at 2.55 Å and half of the Cr1–Cr2 pairs at 2.57 Å (0.2 μB on V and 1.4 to 2.2 μB on Cr)", "energy_meV_per_magnetic_atom": -50}, {"order": "spins opposed in none of the Cr1–Cr1 pairs at 2.55 Å and all of the Cr1–Cr2 pairs at 2.57 Å (1.1 μB on V and 1.1 μB on Cr)", "energy_meV_per_magnetic_atom": -4.1}, {"order": "no moments", "energy_meV_per_magnetic_atom": 0}]}, "ground_state": {"method": "r²SCAN", "program": "dft", "energy_above_hull_meV_per_atom": 6}, "notes_on_the_results": {"notes": ["By their coarse meshes of k-points, the list's energies can be several meV off.", "Spins are opposed in all of the Cr1–Cr1 pairs at 2.55 Å and in all of the Cr2–Cr2 pairs at 2.56 Å. The spins form alternating (100) layers, 1.5 Å apart.", "This is the lowest state found from 47 collinear starts. The list's distances and energies, per V or Cr atom, are from rougher runs with fewer k-points, on one structure close to the final one. With the two compared states relaxed and with the full k-points, this state lies 191 meV per V or Cr atom below the state without moments."]}}